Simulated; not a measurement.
{"formula": "Mg6ZrO8", "space_group": "Fm-3m", "property": "surface energy and band edges", "of": {"face": "(1 0 0)", "terminations": ["O, with Mg4O2 at 0.08 Å beneath it as cut", "Mg2ZrO4, with O at 2.06 Å beneath it as cut"]}, "method": {"name": "r²SCAN on a slab, with HSE06 for the band edges that are marked so", "program": "dft", "known_error": "In our tests on ten faces, ionisation energies were on average 0.4 eV off in HSE06 and 0.8 in r²SCAN, and up to 1.1 and 1.7 too low (MgO), and seven faces' affinities 0.3 and 0.4 eV off on average, and up to 0.9 and 1.2; the surface energy is untested."}, "notes": ["The band edges are the crystal's own, and leave out the face's states in the gap, which either side may hold.", "The cut breaks 16.3 Mg–O (2.14 to 2.15 Å) and 2.7 Zr–O (2.06 Å) bonds per nm², for the two new faces together.", "The slab's two sides differ, so its energy and stress are their means, and any pair of numbers is in the order of the terminations.", "The slab is bare and stoichiometric. A learned potential (PET-OMat) chose its cut and starting positions, from which r²SCAN relaxed it, with its middle held. A reconstruction may have been missed.", "The remaining notes are on the crystal's structure and ground state.", "The gap in r²SCAN is typically 20 to 30% too narrow, by our tests."], "caution": "Some of these results are doubtful; see the notes after them.", "values": {"mean_surface_energy_J_per_m2": 0.98, "ionisation_energy_eV": [5.7, 5.26], "electron_affinity_eV": [0.4, -0.05], "ionisation_energy_hse06_eV": [6.45, 5.97], "electron_affinity_hse06_eV": [0.23, -0.25], "filled_surface_states_above_valence_top_eV": 0.37, "empty_surface_states_below_conduction_bottom_eV": 1.3, "mean_tensile_surface_stress_averaged_over_directions_N_per_m": 2.5, "outer_atoms_move_out_from_slab_middle_A": [{"O": 0.19}, {"Mg": -0.1, "Zr": 0.07, "O": -0.04}]}, "structure": {"cell": {"a": 8.577}, "sites": [["Mg", "24d", 0, 0.25, 0.25], ["Zr", "4a", 0, 0, 0], ["O", "8c", 0.25, 0.25, 0.25], ["O", "24e", 0.2404, 0, 0]], "relaxed_in": "r²SCAN", "starting_structure": "a guess, made by putting other elements into a structure that a learned potential had relaxed, and scaling its cell", "slab": {"atoms": 75, "thickness_A": 21.4, "surface_cell": {"a": 6.07, "b": 6.07, "gamma": 90.0}}}, "ground_state": {"method": "r²SCAN", "program": "dft", "energy_above_hull_meV_per_atom": 139, "magnetic_order": "none"}, "notes_on_the_results": {"notes": ["The lowest of the face's empty states lies only 1.25 eV under the lower of the two vacuum levels. If it's on that side, it may reach well outside the face."]}, "run_times": {"this_property": ["The learned potential PET-OMat, first guess at the structure, which DFT may not use (15 atoms): 10 s on 4 vCPUs (AMD EPYC).", "The learned potential PET-OMat, screening and relaxations of candidate slabs (at most 128 atoms, 8 faces): 4.5 min on 16 vCPUs (Intel Xeon).", "r²SCAN single point, 2 runs (75 atoms, 16 k-points, cell with vacuum): 12 to 46 s each on 16 vCPUs.", "r²SCAN single point, 3 runs: from 7 s (15 atoms, 96 k-points) to 37 s (45 atoms, 16 k-points, cell with vacuum) on 4 vCPUs (Intel Xeon), summing to 68 s.", "r²SCAN relaxation in a fixed cell, 2 runs (9 k-points, cell with vacuum): 7 s (45 atoms, 4 steps) and 11 s (75 atoms, 5 steps) on 16 vCPUs (AMD EPYC).", "r²SCAN single point with band energies (75 atoms, 16 k-points, bands at 10 k-points, cell with vacuum): 18 s on 16 vCPUs (AMD EPYC).", "r²SCAN single point with band energies, 2 runs (15 atoms, bands at 1 k-point): 4 s (3×3×3 k-mesh) and 5 s (4×4×4 k-mesh) on 4 vCPUs (Intel Xeon).", "HSE06 single point with band energies (15 atoms, 3×3×3 k-mesh, bands at 1 k-point): 12 s on 16 vCPUs (AMD EPYC).", "HSE06 single point (45 atoms, 4 k-points, cell with vacuum): 11 s on 16 vCPUs (AMD EPYC).", "Together these used 1.8 vCPU-hours."]}}